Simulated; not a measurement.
{"material": "Lu₃Si₅ on GaAs(110)", "family": "semiconductors under one contact", "design": {"semiconductor": "GaAs", "face": "(110)", "contact": "Lu3Si5"}, "name": "Lu₃Si₅ on GaAs(110)", "semiconductor": "GaAs", "semiconductor_face": "(110)", "contact": "Lu3Si5", "contact_structure": "AlB₂ type with ordered vacancies", "contact_space_group": "P-62m", "spin": "none, so any magnetic order is left out", "terminating_element": null, "segregated_element": null, "method": "Periodic cells of alternating semiconductor and contact, each with two interfaces and its own orientation of the contact, which takes the strain. The learned potential PET-MAD chose each cell's endings and arrangement. Our DFT code then relaxed all but the semiconductor's middle in r²SCAN (PAW, 480 eV). A barrier joins r²SCAN's Fermi level to the bulk's HSE06 band edges through the electrostatic potential in that middle, with spin–orbit coupling in the valence edge. It and the interface energy are means of the cell's two interfaces. The interface energy is against the bulk semiconductor and the strained contact, whose strain energy is the learned potential's, at the chemical potentials given, which are in the middle of any range that is left free, and against the pure element for any added atoms. That with no reservoir has each cell at the potentials that favour it least, of those that the two crystals allow. A relaxation has settled once its forces are under 0.12 eV/Å and the next step promises under 0.03 eV, or once they are under 0.35 eV/Å and two steps have gained under 0.03 eV.", "check_against_measurements": {"summary": "The calculated electron barriers were compared with 84 published values, for cleanly laid metals and a few silicides on 16 semiconductors, and their difference between two semiconductors under one contact was 0.42 eV off (root mean square), or 0.38 eV without two partly finished cases. Diamond, SiC, GaN and ZnO were then set aside, as their barriers had been 0.6 to 1.2 eV off in separate checks of changing the contact, and on the other eleven it was 0.30 eV off, against 0.58 eV for predicting none, with barriers that were 0.16 eV too low on average, and nearly 0.4 eV on ZnS, ZnTe and CdTe. The difference between two contacts on one III–V crystal was worse than predicting none, and so was that between two nitrides or other such compounds on Si or Ge. On Ge, counting a later comparison, six of the seven contacts that were calculated under 0.35 eV measure 0.49 to 0.60. The ordered alloys, InAs, GaSb, AlSb, AlP, BP, BAs, BeTe, CdSe, the polar faces of CdS, compound contacts on any of these but Si and Ge, hole barriers, interface energies and the effect of changing the face are unchecked.", "properties": {"electron barrier": {"bar": "missed, with an error in a change of 0.42 eV, against a bar of 0.40 and 1.50 for predicting no change, once two partly finished cases are counted", "least_change_taken_as_resolved": "0.45 eV"}}, "failed": {"a barrier's change between two contacts on one III–V crystal": "an error in a change of 0.22 eV, against a bar of 0.40 and 0.17 for predicting no change", "a barrier's change between two nitrides or other such compounds on Si or Ge": "an error in a change of 0.36 eV, against a bar of 0.40 and 0.26 for predicting no change"}}, "known_limit": "Where our DFT code holds a lanthanide's 4f shell in the core, it uses pslibrary's PAW files with an added f projector. That projector was set by agreement with VASP, so a repeat in VASP isn't wholly independent.", "notes": ["arsenic's chemical potential is against its layers as r²SCAN relaxed them, which lie much further apart than in grey arsenic", "the 4f electrons of Lu are held in the core, as for a trivalent atom", "every interface is clean and at 0 K; the search lets the outer 3 to 4 Å of each crystal mix, which for a reactive metal can take up most or all of the contact, as that may be only 11 Å thick", "the search is short and can miss the lowest arrangement, and the barriers have no image lowering or band bending", "the k-mesh is shifted to leave out the zone's centre, so states at a band's very edge aren't sampled; a negative barrier means that the Fermi level lies in the band, and its size is rough", "VASP supplied the band edges' small steps from the k-mesh to the true extrema, and the spin–orbit shift"], "caution": "Some of these results are doubtful; see the notes after them.", "electron_barrier_eV": 0.54, "hole_barrier_eV": 0.68, "hse06_band_gap_eV": 1.23, "interface_energy_J_per_m2": -0.01, "interface_energy_with_no_reservoir_J_per_m2": 0.65, "values_are": "means over the cells", "cells_without_a_result": 0, "barrier_standard_error_eV": 0.14, "barrier_standard_error_is": "from the 0.14 eV by which such a contact's cells usually scatter", "chemical_potentials_against_the_elements_eV": {"Ga": -0.45, "As": -0.45, "Lu": -0.87, "Si": -0.52}, "cells": [{"contact_face": "(11-20)", "contact_strains_percent": [1.6, -1.2], "area_angstrom2": 90.9, "formula": "As55Ga52Lu31Si40", "electron_barrier_eV": 0.54, "hole_barrier_eV": 0.68, "interface_energy_J_per_m2": -0.01, "rough_electron_barriers_at_the_semiconductors_upper_and_lower_faces_from_the_field_in_its_middle_eV": [0.41, 0.68], "k_mesh": [4, 2, 1], "largest_force_eV_per_angstrom": 0.082, "relaxation_settled": true, "thickest_mixed_layer_angstrom": 1.8, "contact_atoms": 71, "contact_atoms_over_3.6_angstrom_from_the_semiconductors": 46, "structure_from_the_learned_potential": {"lattice_angstrom": [[8.019, 0.0, 0.0], [0.0, 11.341, 0.0], [-0.009, -0.319, 41.985]], "species": ["Lu", "Lu", "Lu", "Lu", "Si", "Si", "Si", "Si", "Si", "Si", "Si", "Si", "As", "Si", "Lu", "Lu", "Lu", "Lu", "Lu", "Lu", "Si", "As", "Ga", "Ga", "As", "As", "As", "As", "Ga", "Ga", "As", "As", "Ga", "Ga", "As", "As", "Ga", "Ga", "Ga", "Ga", "Ga", "Ga", "As", "As", "As", "As", "Ga", "As", "Ga", "As", "Ga", "As", "Ga", "As", "Ga", "As", "Ga", "As", "Ga", "As", "Ga", "As", "Ga", "As", "Ga", "As", "Ga", "As", "Ga", "As", "Ga", "As", "Ga", "As", "Ga", "As", "Ga", "As", "Ga", "As", "Ga", "As", "Ga", "As", "Ga", "As", "Ga", "As", "Ga", "As", "Ga", "As", "Ga", "As", "Ga", "As", "Ga", "As", "Ga", "As", "Ga", "As", "As", "As", "As", "As", "Ga", "Ga", "Ga", "Ga", "Ga", "Ga", "Ga", "Ga", "As", "As", "As", "As", "Ga", "As", "As", "As", "As", "Ga", "Ga", "Ga", "Lu", "As", "Lu", "Lu", "Lu", "Lu", "Lu", "Lu", "Si", "Si", "Si", "Si", "Si", "Si", "Si", "Si", "Si", "Si", "Lu", "Lu", "Lu", "Lu", "Lu", "Lu", "Si", "Si", "Si", "Si", "Si", "Si", "Si", "Si", "Si", "Si", "Lu", "Lu", "Lu", "Lu", "Lu", "Lu", "Si", "Si", "Si", "Si", "Si", "Si", "Si", "Si", "Si", "Si", "Lu", "Lu"], "cartesian_positions_angstrom": [[8.036, 7.179, -17.776], [4.001, 7.181, -17.775], [0.028, 3.276, -17.632], [3.989, 3.276, -17.632], [2.009, 5.213, -17.101], [6.019, 5.211, -16.996], [6.022, 1.519, -16.548], [2.009, 9.493, -16.402], [2.011, 1.178, -16.288], [6.021, 7.333, -15.84], [2.011, 7.205, -15.776], [2.008, 3.42, -15.423], [6.015, 10.856, -15.36], [6.018, 3.462, -15.292], [8.018, 5.37, -14.67], [4.019, 5.37, -14.67], [4.059, 8.898, -14.495], [7.978, 8.901, -14.496], [4.054, 1.618, -14.214], [7.983, 1.62, -14.214], [6.014, 6.999, -13.536], [2.004, 6.996, -13.445], [2.011, 2.557, -12.17], [6.021, 2.574, -12.136], [8.018, 4.078, -12.186], [4.023, 4.077, -12.185], [3.992, 10.366, -12.138], [0.028, 10.364, -12.138], [6.018, 8.845, -11.947], [2.01, 8.889, -11.799], [6.019, 7.12, -10.131], [2.01, 7.093, -10.084], [8.011, 5.608, -10.183], [4.026, 5.606, -10.182], [6.019, 1.445, -9.946], [2.009, 1.464, -9.951], [4.007, 11.431, -9.889], [0.011, 11.43, -9.889], [6.016, 8.455, -8.04], [2.006, 8.464, -8.02], [6.016, 2.882, -7.995], [2.007, 2.888, -7.995], [8.019, 4.305, -8.06], [4.014, 4.304, -8.058], [4.013, 9.876, -8.011], [8.02, 9.876, -8.011], [0.0, 0.0, -6.015], [6.015, 7.088, -6.015], [0.0, 5.671, -6.015], [6.015, 1.418, -6.015], [4.01, 0.0, -6.015], [2.005, 7.088, -6.015], [4.01, 5.671, -6.015], [2.005, 1.418, -6.015], [2.005, 2.835, -4.01], [0.0, 9.924, -4.01], [2.005, 8.506, -4.01], [0.0, 4.253, -4.01], [6.015, 2.835, -4.01], [4.01, 9.924, -4.01], [6.015, 8.506, -4.01], [4.01, 4.253, -4.01], [4.01, 5.671, -2.005], [2.005, 1.418, -2.005], [4.01, 11.341, -2.005], [2.005, 7.088, -2.005], [8.019, 5.671, -2.005], [6.015, 1.418, -2.005], [8.019, 11.341, -2.005], [6.015, 7.088, -2.005], [6.015, 8.506, 0.0], [4.01, 4.253, 0.0], [6.015, 2.835, 0.0], [4.01, 9.924, 0.0], [2.005, 8.506, 0.0], [0.0, 4.253, 0.0], [2.005, 2.835, 0.0], [0.0, 9.924, 0.0], [0.0, 0.0, 2.005], [6.015, 7.088, 2.005], [0.0, 5.671, 2.005], [6.015, 1.418, 2.005], [4.01, 0.0, 2.005], [2.005, 7.088, 2.005], [4.01, 5.671, 2.005], [2.005, 1.418, 2.005], [2.005, 2.835, 4.01], [0.0, 9.924, 4.01], [2.005, 8.506, 4.01], [0.0, 4.253, 4.01], [6.015, 2.835, 4.01], [4.01, 9.924, 4.01], [6.015, 8.506, 4.01], [4.01, 4.253, 4.01], [4.01, 5.671, 6.015], [2.005, 1.418, 6.015], [4.01, 0.0, 6.015], [2.005, 7.088, 6.015], [0.0, 5.671, 6.015], [6.015, 1.418, 6.015], [0.0, 0.0, 6.015], [6.015, 7.088, 6.015], [7.997, 9.901, 8.028], [4.028, 9.903, 8.029], [4.006, 4.268, 8.031], [-0.001, 4.267, 8.03], [2.003, 8.544, 7.972], [6.013, 8.468, 8.01], [6.012, 2.838, 8.027], [2.002, 2.839, 8.026], [7.998, 11.406, 9.956], [4.023, 11.408, 9.958], [4.05, 5.62, 10.076], [7.974, 5.617, 10.074], [2.001, 1.405, 9.988], [6.012, 1.478, 10.04], [2.002, 7.196, 10.089], [6.013, 7.133, 10.083], [6.013, 8.839, 11.906], [3.948, 4.061, 12.131], [0.053, 4.06, 12.132], [4.024, 10.325, 12.204], [7.999, 10.325, 12.205], [2.001, 8.856, 12.235], [2.002, 2.365, 12.287], [6.01, 2.466, 12.4], [2.001, 5.972, 12.503], [6.008, 6.835, 13.536], [4.024, 1.14, 14.423], [-0.026, 1.139, 14.425], [4.014, 8.654, 14.574], [-0.017, 8.652, 14.579], [4.14, 4.914, 14.825], [7.881, 4.912, 14.824], [6.008, 10.567, 15.34], [1.999, 10.602, 15.321], [2.002, 6.672, 15.285], [2.001, 3.09, 15.366], [6.01, 3.06, 15.608], [6.011, 6.632, 15.937], [1.999, 8.678, 16.696], [1.998, 1.152, 16.707], [6.008, 1.089, 16.754], [6.008, 8.76, 16.848], [3.972, 10.601, 17.714], [0.025, 10.602, 17.714], [4.01, 2.932, 17.794], [-0.013, 2.932, 17.796], [3.957, 6.901, 17.84], [0.041, 6.902, 17.843], [6.009, 4.926, 18.508], [2.0, 4.918, 16.993], [6.011, 9.211, 19.188], [2.001, 9.014, 19.087], [6.009, 0.725, 19.138], [1.999, 0.861, 19.071], [6.007, 3.015, 19.98], [1.999, 3.167, 19.832], [6.009, 6.861, 19.912], [1.998, 6.708, 19.859], [4.021, 4.929, 20.945], [-0.024, 4.929, 20.944], [3.992, 8.608, 21.097], [0.005, 8.609, 21.098], [3.97, 1.256, 21.086], [0.024, 1.257, 21.087], [6.007, 10.583, 21.7], [1.998, 10.608, 21.666], [6.01, 3.511, 22.397], [2.001, 3.302, 22.257], [6.009, 6.53, 22.268], [2.0, 6.529, 22.24], [6.008, 8.74, 23.287], [1.999, 8.771, 23.211], [6.007, 1.184, 23.105], [1.999, 1.091, 23.261], [4.064, 10.633, 24.23], [-0.066, 10.633, 24.228]]}, "structure_relaxed_in_r2scan": {"lattice_angstrom": [[8.019, 0.0, 0.0], [0.0, 11.341, 0.0], [-0.008, -0.332, 42.035]], "species": ["Lu", "Lu", "Lu", "Lu", "Si", "Si", "Si", "Si", "Si", "Si", "Si", "Si", "As", "Si", "Lu", "Lu", "Lu", "Lu", "Lu", "Lu", "Si", "As", "Ga", "Ga", "As", "As", "As", "As", "Ga", "Ga", "As", "As", "Ga", "Ga", "As", "As", "Ga", "Ga", "Ga", "Ga", "Ga", "Ga", "As", "As", "As", "As", "Ga", "As", "Ga", "As", "Ga", "As", "Ga", "As", "Ga", "As", "Ga", "As", "Ga", "As", "Ga", "As", "Ga", "As", "Ga", "As", "Ga", "As", "Ga", "As", "Ga", "As", "Ga", "As", "Ga", "As", "Ga", "As", "Ga", "As", "Ga", "As", "Ga", "As", "Ga", "As", "Ga", "As", "Ga", "As", "Ga", "As", "Ga", "As", "Ga", "As", "Ga", "As", "Ga", "As", "Ga", "As", "As", "As", "As", "As", "Ga", "Ga", "Ga", "Ga", "Ga", "Ga", "Ga", "Ga", "As", "As", "As", "As", "Ga", "As", "As", "As", "As", "Ga", "Ga", "Ga", "Lu", "As", "Lu", "Lu", "Lu", "Lu", "Lu", "Lu", "Si", "Si", "Si", "Si", "Si", "Si", "Si", "Si", "Si", "Si", "Lu", "Lu", "Lu", "Lu", "Lu", "Lu", "Si", "Si", "Si", "Si", "Si", "Si", "Si", "Si", "Si", "Si", "Lu", "Lu", "Lu", "Lu", "Lu", "Lu", "Si", "Si", "Si", "Si", "Si", "Si", "Si", "Si", "Si", "Si", "Lu", "Lu"], "cartesian_positions_angstrom": [[8.056, 7.219, -17.783], [3.981, 7.219, -17.783], [0.024, 3.224, -17.641], [3.992, 3.224, -17.641], [2.008, 5.198, -17.126], [6.018, 5.248, -17.044], [6.018, 1.485, -16.563], [2.008, 9.411, -16.455], [2.009, 1.268, -16.369], [6.019, 7.337, -15.857], [2.009, 7.141, -15.772], [2.008, 3.449, -15.392], [6.018, 10.842, -15.329], [6.017, 3.487, -15.377], [8.016, 5.366, -14.691], [4.02, 5.366, -14.69], [4.043, 8.869, -14.484], [7.993, 8.869, -14.484], [4.084, 1.629, -14.194], [7.952, 1.631, -14.193], [6.017, 6.989, -13.525], [2.007, 6.986, -13.425], [2.008, 2.568, -12.174], [6.018, 2.565, -12.118], [8.018, 4.067, -12.174], [4.018, 4.067, -12.174], [3.999, 10.387, -12.146], [0.018, 10.387, -12.146], [6.018, 8.844, -11.968], [2.009, 8.922, -11.807], [6.017, 7.136, -10.127], [2.008, 7.109, -10.09], [8.006, 5.618, -10.19], [4.029, 5.618, -10.19], [6.017, 1.447, -9.923], [2.007, 1.462, -9.946], [4.005, 11.43, -9.877], [0.01, 11.43, -9.877], [6.016, 8.453, -8.038], [2.006, 8.464, -8.022], [6.016, 2.891, -7.987], [2.006, 2.891, -7.995], [8.02, 4.312, -8.057], [4.012, 4.312, -8.057], [4.013, 9.873, -8.005], [8.019, 9.873, -8.005], [0.0, 0.0, -6.015], [6.015, 7.088, -6.015], [0.0, 5.671, -6.015], [6.015, 1.418, -6.015], [4.01, 0.0, -6.015], [2.005, 7.088, -6.015], [4.01, 5.671, -6.015], [2.005, 1.418, -6.015], [2.005, 2.835, -4.01], [0.0, 9.924, -4.01], [2.005, 8.506, -4.01], [0.0, 4.253, -4.01], [6.015, 2.835, -4.01], [4.01, 9.924, -4.01], [6.015, 8.506, -4.01], [4.01, 4.253, -4.01], [4.01, 5.671, -2.005], [2.005, 1.418, -2.005], [4.01, 11.341, -2.005], [2.005, 7.088, -2.005], [8.019, 5.671, -2.005], [6.015, 1.418, -2.005], [8.019, 11.341, -2.005], [6.015, 7.088, -2.005], [6.015, 8.506, 0.0], [4.01, 4.253, 0.0], [6.015, 2.835, 0.0], [4.01, 9.924, 0.0], [2.005, 8.506, 0.0], [0.0, 4.253, 0.0], [2.005, 2.835, 0.0], [0.0, 9.924, 0.0], [0.0, 0.0, 2.005], [6.015, 7.088, 2.005], [0.0, 5.671, 2.005], [6.015, 1.418, 2.005], [4.01, 0.0, 2.005], [2.005, 7.088, 2.005], [4.01, 5.671, 2.005], [2.005, 1.418, 2.005], [2.005, 2.835, 4.01], [0.0, 9.924, 4.01], [2.005, 8.506, 4.01], [0.0, 4.253, 4.01], [6.015, 2.835, 4.01], [4.01, 9.924, 4.01], [6.015, 8.506, 4.01], [4.01, 4.253, 4.01], [4.01, 5.671, 6.015], [2.005, 1.418, 6.015], [4.01, 0.0, 6.015], [2.005, 7.088, 6.015], [0.0, 5.671, 6.015], [6.015, 1.418, 6.015], [0.0, 0.0, 6.015], [6.015, 7.088, 6.015], [7.996, 9.895, 8.022], [4.031, 9.895, 8.023], [4.006, 4.275, 8.032], [0.001, 4.275, 8.032], [2.004, 8.533, 7.986], [6.013, 8.456, 8.022], [6.013, 2.857, 8.001], [2.004, 2.846, 8.017], [8.003, 11.403, 9.941], [4.022, 11.403, 9.941], [4.039, 5.6, 10.1], [7.986, 5.599, 10.1], [2.003, 1.413, 9.96], [6.013, 1.475, 9.972], [2.003, 7.16, 10.087], [6.013, 7.124, 10.103], [6.012, 8.851, 11.926], [3.947, 4.05, 12.144], [0.058, 4.051, 12.145], [4.032, 10.35, 12.186], [7.992, 10.349, 12.186], [2.002, 8.894, 12.282], [2.003, 2.376, 12.25], [6.012, 2.421, 12.313], [2.003, 6.031, 12.534], [6.011, 6.814, 13.513], [4.035, 1.161, 14.424], [-0.033, 1.162, 14.423], [4.044, 8.655, 14.601], [-0.042, 8.654, 14.601], [4.131, 4.934, 14.84], [7.89, 4.934, 14.839], [6.011, 10.582, 15.381], [2.001, 10.59, 15.328], [2.001, 6.703, 15.35], [2.001, 3.11, 15.414], [6.011, 3.097, 15.62], [6.011, 6.66, 15.922], [2.001, 8.686, 16.694], [2.001, 1.16, 16.693], [6.01, 1.129, 16.761], [6.01, 8.77, 16.846], [3.962, 10.617, 17.692], [0.039, 10.617, 17.692], [3.995, 2.923, 17.823], [0.005, 2.922, 17.823], [3.958, 6.936, 17.862], [0.043, 6.936, 17.862], [6.01, 4.948, 18.501], [2.0, 4.93, 17.044], [6.01, 9.201, 19.183], [2.0, 8.957, 19.086], [6.01, 0.721, 19.128], [2.0, 0.926, 19.069], [6.01, 2.996, 19.943], [2.0, 3.228, 19.825], [6.01, 6.872, 19.921], [2.0, 6.636, 19.84], [4.043, 4.934, 20.942], [-0.042, 4.935, 20.941], [3.993, 8.57, 21.116], [0.007, 8.57, 21.116], [3.975, 1.286, 21.114], [0.026, 1.286, 21.114], [6.01, 10.569, 21.712], [2.001, 10.607, 21.726], [6.011, 3.377, 22.333], [2.0, 3.293, 22.276], [6.01, 6.578, 22.28], [2.0, 6.539, 22.235], [6.01, 8.766, 23.342], [2.001, 8.756, 23.221], [6.01, 1.143, 23.144], [2.001, 1.103, 23.261], [4.07, 10.624, 24.248], [-0.069, 10.624, 24.249]]}}], "notes_on_the_results": {"notes": ["in its cell the two crystals have mixed, so the interface isn't abrupt: the barrier there is that of the mixed layer found, and not of the contact's own crystal and face, and the interface energy includes the heat of that reaction, as far as this thin cell and short search let it go", "the search could add or remove atoms at the chemical potentials given, as if from a reservoir, and the interface energy includes what that gained; had the two crystals been their only source, with pure elements left over, the same cells would give 0.65 J/m², or less if those elements reacted in turn", "the calculated gap is 0.2 to 0.4 eV narrower than the measured one"]}, "run_times": ["structure search with the learned potential PET-MAD (178 atoms): 759 s on 16 vCPUs (AMD EPYC).", "r²SCAN relaxation in our DFT code (178 atoms): 2,191 s on 16 vCPUs (AMD EPYC).", "r²SCAN single point in our DFT code (178 atoms): 296 s on 60 vCPUs (AMD EPYC)."]}